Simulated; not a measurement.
{"formula": "Na3Ca2UO6", "space_group": "C2/m", "property": "electric field gradients and quadrupole couplings", "method": {"name": "r²SCAN+U (U = 1 eV on uranium)", "program": "dft", "known_error": "In our tests on 74 crystals, none a known magnet or with a U, 83 quadrupole couplings lay typically 10% from the measured ones, but small ones can be far off, and in four salts with nearly degenerate d orbitals Fe's Mössbauer splittings were mostly 1.6 to 3 times too large."}, "notes": ["The gradients are for atoms at rest. Vzz is the tensor's principal value of largest size. A coupling is the size of eQVzz/h, for the isotope's tabulated quadrupole moment Q (Stone, IAEA, INDC(NDS)-0833, 2021). A site's number counts its element's sites in the structure's order.", "Spin–orbit coupling is left out, which can move the gradients at and beside U. In our tests it moved some heavy elements' by next to nothing, and Bi's in Bi₂Se₃ by over half.", "The gradients are those of the magnetic state, whose order, uneven filling of the orbitals or slight distortion can give a site a gradient or an asymmetry that the structure's symmetry forbids. Where it makes a site's atoms differ, the largest is given. An NQR line leaves out the hyperfine field of that order, which would split it.", "The remaining notes are on the crystal's structure and ground state.", "The ground state's moments on uranium are the spins alone, without the orbital moments that spin–orbit coupling brings. The real moments on uranium, and their order, may be quite different, or they may vanish.", "In our tests on UO₂, CeO₂ and CeF₃, the gap in r²SCAN+U was about 1 to 3 eV too narrow (against the measured gaps in Chen and Kaltsoyannis, J. Phys. Chem. C 126, 11426, 2022; Lukens et al., Chemical Science, 2023; and Itoh et al., Journal of Luminescence, 2009).", "With spin–orbit coupling a gap in r²SCAN+U is usually too narrow, so it needn't be nearer the real one than the gap without.", "r²SCAN+U can choose the wrong magnetic order, or give one to a crystal that really has none."], "caution": "The crystal's structure or ground state is in some doubt; see the notes after the results.", "structure": {"cell": {"a": 5.91, "b": 10.232, "c": 5.827, "beta": 109.95}, "sites": [["Na", "2a", 0, 0, 0], ["Na", "4g", 0, 0.3308, 0], ["Ca", "4h", 0, 0.1667, 0.5], ["U", "2d", 0, 0.5, 0.5], ["O", "4i", 0.2638, 0, 0.7122], ["O", "8j", 0.2271, 0.3454, 0.7179]], "relaxed_in": "r²SCAN+U (U = 1 eV on uranium)", "starting_structure": "a calculated one from the Alexandria database"}, "values": {"sites": {"Na1": {"Vzz_1e21_V_per_m2": 1.02, "asymmetry": 0.7, "Vzz_axis": "towards a neighbouring O", "isotope": "23Na", "quadrupole_coupling_size_MHz": 2.56, "highest_NQR_line_MHz": 1.38}, "Na2": {"Vzz_1e21_V_per_m2": -0.52, "asymmetry": 0.32, "Vzz_axis": "at 12° to its shortest bond (to O)", "isotope": "23Na", "quadrupole_coupling_size_MHz": 1.32, "highest_NQR_line_MHz": 0.669}, "Ca": {"Vzz_1e21_V_per_m2": 2.38, "asymmetry": 0.1, "isotope": "43Ca", "quadrupole_coupling_size_MHz": 2.35, "highest_NQR_line_MHz": 0.503}, "U": {"Vzz_1e21_V_per_m2": null}, "O1": {"Vzz_1e21_V_per_m2": -0.38, "asymmetry": 0.68, "isotope": "17O", "quadrupole_coupling_size_MHz": 0.233, "highest_NQR_line_MHz": 0.065}, "O2": {"Vzz_1e21_V_per_m2": 0.39, "asymmetry": 0.75, "isotope": "17O", "quadrupole_coupling_size_MHz": 0.243, "highest_NQR_line_MHz": 0.067}}}, "ground_state": {"method": "r²SCAN+U", "program": "dft", "energy_above_hull_meV_per_atom": 0, "magnetic_order": "ferromagnetic", "kind_of_order_is_decided_in_this_method": false}, "notes_on_the_results": {"notes": ["In 10²¹ V/m², Vzz comes out as +25.7 (asymmetry 0.14) at U. That isn't given as a value, since the f shell may be partly filled, and this calculation can't be relied on for which of its orbitals are filled.", "The remaining notes are on the crystal's structure and ground state.", "The magnetic order is undecided, since the lowest states are too close to rank with confidence.", "The electrons with a U may settle in several states, and this is the lowest that a search found in this cell."]}, "run_times": {"this_property": ["r²SCAN+U single point with electric field gradients (12 atoms, 294 k-points, spin-polarised): 11 s on 16 vCPUs (AMD EPYC)."]}}